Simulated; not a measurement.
{"formula": "Sr2UNpS6", "space_group": "P2_1/c", "property": "relaxed structure and formation energy", "method": {"name": "r²SCAN+rVV10", "program": "dft", "known_error": "On compounds of Pa to Cm in our tests, with or without rVV10, it missed over 50 measured formation enthalpies by 0.07 to 0.08 eV per atom and 147 volumes by 2.2% on average."}, "notes": ["A learned potential took the relaxation's first steps, and DFT finished it. No distortion of lower symmetry was looked for, except any that an order of spins or orbitals brings, so the crystal may be unstable against one.", "The values with spin–orbit coupling rest on a further run, with no atom moved and the spins started along c. All the others leave it out. With Pa to Cm we haven't tested the coupling's effect on the formation energy against measurement, and it can differ much between functionals and between programs.", "The hull is built from a list of measured and predicted phases of these elements, in the same method. Most of those were relaxed by a learned potential and then loosely by DFT, which in a few left the potential's cell as it was.", "In our tests the cohesive energies of Th to Cm missed by up to 1 eV per atom.", "A label such as S1 counts that element's sites, in the structure's order.", "Our list of phases has no other structure of this formula, so none was compared.", "A partly filled 5f shell has several states in r²SCAN, and a calculation can end in one that is up to 0.1 eV per atom above the lowest, with another gap and another ranking of the magnetic orders.", "The moments on uranium and neptunium are the spins alone, without the orbital moment, which opposes the spin and is usually as large or larger. The real moments on uranium and neptunium, and their order, may be quite different, or they may vanish.", "Uranium and neptunium have no stable isotopes, so this crystal is radioactive.", "r²SCAN+rVV10 can choose the wrong magnetic order, or give one to a crystal that really has none."], "structure": {"cell": {"a": 6.912, "b": 7.464, "c": 12.26, "beta": 124.25}, "sites": [["Sr", "4e", 0.2216, 0.0819, 0.7493], ["U", "2a", 0, 0, 0], ["Np", "2d", 0.5, 0, 0.5], ["S", "4e", 0.1259, 0.1927, 0.4389], ["S", "4e", 0.2516, 0.6934, 0.4381], ["S", "4e", 0.3689, 0.0404, 0.25]], "relaxed_in": "r²SCAN+rVV10", "before_relaxation": {"source": "a calculated one from the Alexandria database", "space_group": "P2_1/c", "cell": {"a": 6.984, "b": 7.449, "c": 12.324, "beta": 124.42}, "sites": [["Sr", "4e", 0.2242, 0.0769, 0.7501], ["U", "2a", 0, 0, 0], ["Np", "2d", 0.5, 0, 0.5], ["S", "4e", 0.1287, 0.2002, 0.4388], ["S", "4e", 0.2458, 0.6944, 0.4411], ["S", "4e", 0.3605, 0.0382, 0.2471]]}}, "values": {"formation_energy_eV_per_atom": -2.081, "energy_above_hull_meV_per_atom": 39, "cohesive_energy_eV_per_atom": 5.41, "band_gap_eV": 0.42, "gap_is_direct": true, "least_direct_gap_eV": 0.42, "density_g_per_cm3": 5.35, "volume_Å3_per_atom": 26.14, "magnetic_order": "ferromagnetic", "kind_of_order_is_decided_in_this_method": true, "net_moment_μB_per_formula_unit": 5.0, "formation_energy_with_spin_orbit_eV_per_atom": -2.081, "band_gap_with_spin_orbit_eV": 0.38, "dimensions_of_bonding": 3, "is_polar": false, "nearest_neighbours_Å": {"Np–S": 2.67, "U–S": 2.68, "Sr–S": 2.97}, "neighbours": {"Sr": "8 S at 2.97 to 3.60 Å [1 more S at 4.19 Å]", "U": "6 S (4 at 2.68 and 2 at 2.70 Å) [US₆ octahedron]", "Np": "6 S (2 at 2.67, 2 at 2.68 and 2 at 2.70 Å) [NpS₆ octahedron]", "S1": "1 Np at 2.67 Å, 1 U at 2.70 Å and 3 Sr (1 at 3.01, 1 at 3.23 and 1 at 3.57 Å)", "S2": "1 U at 2.68 Å, 1 Np at 2.70 Å and 3 Sr (1 at 3.01, 1 at 3.21 and 1 at 3.60 Å)", "S3": "1 Np at 2.68 Å, 1 U at 2.68 Å and 2 Sr at 2.97 and 3.00 Å"}, "lowest_mixture_of_other_formulas": [{"formula": "SrNp2S5", "space_group": "P2_1/c", "share_of_atoms": 0.4, "formation_energy_eV_per_atom": -2.039, "structure_is_by_analogy": true}, {"formula": "SrU2S5", "space_group": "P2_1/c", "share_of_atoms": 0.4, "formation_energy_eV_per_atom": -2.016, "structure_is_from": "the Materials Project"}, {"formula": "SrS", "space_group": "Fm-3m", "share_of_atoms": 0.2, "formation_energy_eV_per_atom": -2.489, "structure_is_from": "the Materials Project"}], "energy_above_that_mixture_meV_per_atom": 39}, "notes_on_the_results": {"notes": ["Through its 8 S, Sr shares faces with 1 U and 1 Np, edges with 4 Sr, 2 U and 2 Np, and corners with 6 Sr, 1 U and 1 Np. Through its 6 S, U shares faces with 2 Sr, edges with 4 Sr, and corners with 2 Sr and 6 Np. Through its 6 S, Np shares faces with 2 Sr, edges with 4 Sr, and corners with 2 Sr and 6 U.", "The formation energy is relative to fcc Sr (ferromagnetic in r²SCAN+rVV10, unlike the real metal; the moments lower that metal by about 8 meV per Sr atom), α-U, α-Np and orthorhombic S₈.", "The band gap is direct, at Γ. Both edges of the gap belong to the majority spin. r²SCAN puts the filled 5f levels of uranium and neptunium too high and the empty ones too low, so the real gap may be much wider than r²SCAN's.", "Spin–orbit coupling changes the gap by at most a third, and on average narrows the direct gaps by under a third of the least one, so the bands are taken not to be inverted by it."]}, "run_times": {"relaxation_and_ground_state": ["The learned potential PET-OMat, first guess at the structure, which DFT may not use (20 atoms): 9 s on 4 vCPUs (AMD EPYC).", "r²SCAN+rVV10 single point, 30 runs: from 26 s (20 atoms, 36 k-points, light settings) to 25 min (40 atoms, 36 k-points, spin-polarised) on 16 vCPUs, summing to 4.5 h.", "r²SCAN+rVV10 relaxation, with its SCF unconverged (20 atoms, 36 k-points, spin-polarised): 2.6 min on 16 vCPUs (Intel Xeon).", "r²SCAN+rVV10 relaxation (20 atoms, 36 k-points, spin-polarised, 7 steps): 19 min on 16 vCPUs (Intel Xeon).", "r²SCAN+rVV10 single point, with its SCF unconverged, 7 runs (spin-polarised, light settings): from 3.0 min (20 atoms, 36 k-points) to 7.3 min (40 atoms, 18 k-points) on 16 vCPUs (Intel Xeon), summing to 33 min.", "r²SCAN+rVV10 single point with band energies, 3 runs (20 atoms, spin-polarised): from 5.5 min (24 k-points, bands at 18 k-points) to 10 min (72 k-points, bands at 11 k-points) on 16 vCPUs (Intel Xeon), summing to 25 min.", "r²SCAN+rVV10+SOC single point with band energies, 2 runs (20 atoms, 24 k-points): 29 min (bands at 18 k-points) and 45 min (with a search for the band edges over many further k-points) on 16 vCPUs (Intel Xeon).", "Together these used 113 vCPU-hours."]}}